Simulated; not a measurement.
{"formula": "LaIr", "space_group": "Cmcm", "property": "electric field gradients and quadrupole couplings", "method": {"name": "r²SCAN", "program": "dft", "known_error": "These runs use's own PAW data, which differ from the ground state's."}, "notes": ["The gradients are for atoms at rest. Vzz is the tensor's principal value of largest size. A coupling is the size of eQVzz/h, for the isotope's tabulated quadrupole moment Q (Stone, IAEA, INDC(NDS)-0833, 2021).", "Spin–orbit coupling is left out, which can move the gradients at and beside Ir. In our tests it moved some heavy elements' by next to nothing, and Bi's in Bi₂Se₃ by over half."], "caution": "Some of these results are doubtful; see the notes after them.", "structure": {"cell": {"a": 4.064, "b": 11.296, "c": 4.182}, "sites": [["La", "4c", 0, 0.1419, 0.25], ["Ir", "4c", 0, 0.418, 0.25]], "relaxed_in": "r²SCAN", "starting_structure": "a calculated one from the Alexandria database"}, "values": {"sites": {"La": {"Vzz_1e21_V_per_m2": 4.82, "asymmetry": 0.67, "isotope": "139La", "quadrupole_coupling_size_MHz": 24.0, "highest_NQR_line_MHz": 4.89}, "Ir": {"Vzz_1e21_V_per_m2": 18.7, "asymmetry": 0.17, "Vzz_axis": "along a", "isotope": "191Ir", "quadrupole_coupling_size_MHz": 368, "highest_NQR_line_MHz": 185}}}, "ground_state": {"method": "r²SCAN", "program": "dft", "energy_above_hull_meV_per_atom": 61, "magnetic_order": "none"}, "notes_on_the_results": {"notes": ["By Löwdin's projections in the DFT code, Ir's d orbitals hold 8.17 electrons, and dxy + dx²−y² − (dxz + dyz)/2 − dz² is −0.09, with z along the axis of Vzz. These counts move charge from anions to cations, so they compare only between sites with like neighbours, and to about 0.03 electron. A positive imbalance makes Vzz more positive, but uneven p orbitals, which aren't counted, often outweigh it.", "The gradient at Ir is less sure than the known error says.", "At La, a coarser mesh of k-points may change the gradient by up to a quarter, or by 0.04 × 10²¹ V/m² where it is small.", "The remaining notes are on the crystal's structure and ground state.", "The crystal lies 61 meV per atom above another structure of this formula, one from Alexandria in space group P6_3/mmc."]}, "run_times": {"this_property": ["r²SCAN single point with electric field gradients (4 atoms, 11,172 k-points): 4.7 min on 4 vCPUs (Intel Xeon).", "r²SCAN single point with electric field gradients on a coarser k-mesh as a check (4 atoms, 4,200 k-points): 72 s on 4 vCPUs (Intel Xeon).", "r²SCAN single point (4 atoms, 2,160 k-points): 48 s on 4 vCPUs (Intel Xeon).", "Together these used 27 vCPU-minutes."]}}